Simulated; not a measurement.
{"title": "Diffusion of La through ε-TaN, by Ta vacancies", "series": ["Guests in ε-TaN, on the Ta site", "La in conducting nitrides, on a metal's site"], "method": "Plane-wave PAW DFT in our DFT code, in a neutral periodic cell of the ideal crystal, of fixed size, at 0 K, with no zero-point energy or spin–orbit coupling. The learned potential PET-OMat-S 1.0 proposed starting structures, and gives none of the values. r²SCAN relaxed them with quicker settings: a 2×2×2 k-mesh, a smearing of 0.2 eV, coarser grids, larger cores for a host's late metals, and plane waves that fade out around 390 eV. r²SCAN's energies are single points at those structures, on a 5×4×4 mesh (interpolated from a coarser one) with that cutoff at 510 eV and a search for lower electronic and magnetic states, and are extrapolated from a smearing of 0.1 eV to none. PBEsol, RPBE and optB86b-vdW gave single points on the coarse mesh, with spin only where r²SCAN has moments and with those structures stretched to each one's own lattice, and take r²SCAN's correction for the mesh. Tantalum has 13 valence electrons.", "search": "The potential found 28 forms and tried 111 paths between them. r²SCAN then made 24 relaxations, screened the saddles that could matter by single points, and made 15 climbing-image elastic bands, from bent starts. No saddle's vibrations were calculated. The search allows one vacancy, within 6.1 Å of the guest, and at most one host atom on a wrong site, so it leaves out clusters of vacancies. This is diffusion through the perfect lattice, while in a real film grain boundaries are often much faster.", "definitions": "The migration barrier is the highest saddle of the lowest path found on which the guest can travel without end, over the defect's lowest form. The pair has to travel as a whole, so the vacancy must also get round the guest, or leave it and come back. A binding energy is positive where the two attract. The activation energies are the highest saddle over the lone guest on its site, with and without the cost of making the vacancy, and hold at low temperature while few guests are paired. But where a vacancy costs less than the binding energy, most guests on these sites are paired in equilibrium, so the one with equilibrium vacancies counts from the pair, and equals the migration barrier. Clusters aren't allowed for. A guest that prefers another sort of site has to pay that difference too. A removed host atom goes to a reservoir at either of two limits. Each is where the host meets that pure element (body-centred cubic Ta; N₂ gas) or, if that comes first, where the other element's vacancies cost nothing. Each method has its own limits, which are named as in r²SCAN. These are outer bounds, which ignore antisites, the host's other compounds and any that the guest would form. A relaxation volume is by how much the defect would swell the crystal at a fixed shape (which the bulk modulus also assumes), and directions are on the conventional cell's three axes.", "known_errors": "Against measurements, the main method's activation energies with equilibrium vacancies, taken at a pure element's chemical potential or midway between the two and not at these records' narrower limits, were 51% off on average (2.25 eV, and at worst 101% too high, for Mo in MoSi₂) for 10 cases in TiC, ZrC, NbC, NiAl, MoSi₂, TiSi₂, CoSi₂ and TiN, and 9 were too high. That misses our mark for the values. The other functionals erred alike. The cell's size and the search's limits explain a part. The rest, which wasn't tested, is probably that real samples are off stoichiometry, and diffuse by clusters of defects or along boundaries. So diffusion in a real film may be many decades faster. The barrier wasn't checked apart from the other terms. In tests, a final mesh 1.6 times as dense moved 9 barriers by 0.01 eV on average (0.4% of their size, and 0.03 eV at most), and 21 vacancies' formation energies by 0.03 eV on average (1.4% of their size, and 0.13 eV at most). Cells of twice the size moved 14 barriers by 0.09 eV on average (3.0% of their size, and 0.39 eV at most), and 12 vacancies' formation energies by 0.07 eV on average (2.3% of their size, and 0.29 eV at most). VASP in our DFT code's place moved 7 barriers by 0.01 eV on average (0.3% of their size, and 0.02 eV at most), and 4 vacancies' formation energies by 0.01 eV on average (0.3% of their size, and 0.02 eV at most). The search can miss a lower path or form. Of 53 routes that a test searched again, twice as hard and with other potentials, 4 ended with a saddle or a resting form over 0.1 eV lower, and 2 with one that much higher, by up to 23% of the barrier. Binding energies are less sure in proportion. The denser mesh moved 7 of them by 0.03 eV on average (9% of their size, and 0.06 eV at most), and the larger cells moved 10 by 0.04 eV (10%, and 0.14 eV at most).", "doubts": ["Some of these results are doubtful; see the notes after them."], "host": {"name": "ε-TaN", "structure": "the hexagonal ε phase", "space_group": "P-62m (189)", "r²SCAN lattice constants, Å": [5.201, 5.201, 2.909], "r²SCAN bulk modulus, GPa": 324, "supercell": "270 sites, at least 14.55 Å from their images", "formation energy, eV per atom": {"r²SCAN": -1.35, "PBEsol": -1.34, "RPBE": -0.98, "optB86b-vdW": -1.34}, "r²SCAN mean Bader charges, e": {"Ta": 1.72, "N": -1.72}, "r²SCAN chemical potentials, in eV from the pure elements'": {"Ta-rich": {"Ta": 0.0, "N": -2.7}, "N-rich": {"Ta": -2.7, "N": 0.0}}}, "values": {"migration barrier, eV": {"r²SCAN": 5.31, "PBEsol": 5.51, "RPBE": 4.68, "optB86b-vdW": 5.31}, "vacancy's formation energy, eV": {"against pure Ta": {"r²SCAN": 2.78, "PBEsol": 2.95, "RPBE": 2.15, "optB86b-vdW": 2.82}, "Ta-rich": {"r²SCAN": 2.78, "PBEsol": 2.95, "RPBE": 2.15, "optB86b-vdW": 2.82}, "N-rich": {"r²SCAN": 0.08, "PBEsol": 0.26, "RPBE": 0.19, "optB86b-vdW": 0.14}}, "activation energy with equilibrium vacancies, eV": {"Ta-rich": {"r²SCAN": 7.53, "PBEsol": 7.84, "RPBE": 6.49, "optB86b-vdW": 7.57}, "N-rich": {"r²SCAN": 5.31, "PBEsol": 5.51, "RPBE": 4.68, "optB86b-vdW": 5.31}}, "binding energy of the lowest pair, eV": {"r²SCAN": 0.56, "PBEsol": 0.62, "RPBE": 0.35, "optB86b-vdW": 0.56}, "activation energy at a fixed concentration of vacancies, eV": {"r²SCAN": 4.75, "PBEsol": 4.89, "RPBE": 4.33, "optB86b-vdW": 4.75}, "the path's highest hop that moves the guest": {"in which": "an atom of Ta moves 3.24 Å and the guest moves 1.45 Å", "its top over the lowest pair, eV": {"r²SCAN": 4.87, "PBEsol": 4.84, "RPBE": 4.43, "optB86b-vdW": 4.71}}, "directions": "That barrier is for travel along [0 0 1] or any equivalent. A vacancy that goes further than 6.1 Å from the guest wasn't tried, and might open more directions at that barrier.", "migration barrier in all three dimensions (an upper bound), eV": {"r²SCAN": 5.65, "PBEsol": 5.97, "RPBE": 4.81, "optB86b-vdW": 5.66}, "agreement": "r²SCAN, PBEsol, RPBE and optB86b-vdW put the migration barrier from 4.68 to 5.51 eV, a spread of 16% of r²SCAN's value."}, "rates": {"about": "Each is log₁₀ of a rate in s⁻¹, as ν exp(−E/kT) with that functional's energy. ν is 4.1 THz, the frequency in a sine-shaped well of the limiting hop's r²SCAN height, length and mass. That leaves out the entropy and the number of equivalent hops, which can add two or more decades, and an error of 0.1 eV is 0.75 decades at 400 °C.", "one pair's passages over the highest saddle": {"100 °C": {"r²SCAN": -59.1, "PBEsol": -61.9, "RPBE": -50.6, "optB86b-vdW": -59.1}, "400 °C": {"r²SCAN": -27.1, "PBEsol": -28.7, "RPBE": -22.4, "optB86b-vdW": -27.2}, "800 °C": {"r²SCAN": -12.3, "PBEsol": -13.3, "RPBE": -9.4, "optB86b-vdW": -12.3}}}, "the lowest form, in r²SCAN": {"form": "The guest lies off the sites, 1.45 Å from the nearest. Empty sites: Ta (1.4 Å from the guest), Ta (1.5 Å from the guest).", "guest's nearest atoms' distances, Å": {"N": [2.53, 2.53, 2.53, 2.53, 2.53, 2.53], "Ta": [3.11, 3.11, 3.11, 3.11, 3.11, 3.11]}, "guest's Bader charge, e": 1.63, "guest's Bader volume, Å³": 17.9, "guest's moment, μB": 0.0, "relaxation volume, Å³": 3.3, "atoms around the guest (x y z from it, Å)": "N 2.12 0.00 1.38; N -1.06 -1.84 1.37; N -1.06 1.84 1.37; N -1.06 1.83 -1.39; N 2.12 0.00 -1.39; N -1.06 -1.83 -1.39; Ta -2.68 -1.58 -0.01; Ta -2.68 1.58 -0.01; Ta 2.71 -1.53 -0.01; Ta 2.71 1.53 -0.01; Ta -0.03 -3.11 -0.01; Ta -0.02 3.11 -0.01; N -3.15 0.00 1.43; N 1.58 -2.73 1.43; N 1.58 2.73 1.43; N -3.16 0.00 -1.45; N 1.58 -2.73 -1.45; N 1.58 2.73 -1.45"}, "the highest saddle, in r²SCAN": {"on a hop in which": "an atom of Ta moves 2.73 Å", "that atom's nearest atoms' distances, Å": {"N": [1.87, 1.88, 1.91]}, "guest's nearest atoms' distances, Å": {"N": [2.23, 2.27, 2.28]}, "guest's Bader charge, e": 1.2, "guest's Bader volume, Å³": 18.4, "guest's moment, μB": 0.02, "relaxation volume, Å³": 15.7, "atoms around the guest (x y z from it, Å)": "N -1.30 -1.81 0.00; N -1.17 1.94 0.00; N 2.28 -0.06 0.00; Ta -0.04 -0.05 3.00; Ta -0.04 -0.05 -3.00; N 1.54 2.66 0.00; Ta -0.01 -3.18 0.00; N -3.19 -0.01 0.00; N 1.84 -2.74 0.00; Ta -0.04 3.01 1.46; Ta -0.04 3.01 -1.46; Ta 2.63 1.47 -1.46; Ta 2.63 1.47 1.46; Ta -2.67 1.50 -1.46; Ta -2.67 1.50 1.46; Ta -2.67 -1.56 -1.48; Ta -2.67 -1.56 1.48; Ta 2.67 -1.57 1.48; Ta 2.67 -1.57 -1.48"}, "path": {"about": "Energies here are r²SCAN's with the quicker settings, over form A, which is the lowest with the final ones. These hops can be repeated without end, and each round advances the guest by 2.91 Å along [0 0 1] on average.", "forms": {"A": {"energy, eV": 0.0, "form": "The guest lies off the sites, 1.45 Å from the nearest. Empty sites: Ta (1.4 Å from the guest), Ta (1.5 Å from the guest)."}, "B": {"energy, eV": 0.79, "form": "The guest is on a site of Ta, 0.02 Å from its centre. Empty site: Ta (5.3 Å from the guest)."}, "C": {"energy, eV": 0.61, "form": "The guest is on a site of Ta, 0.14 Å from its centre. Empty site: Ta (3.2 Å from the guest)."}}, "hops": [{"from": "A", "to": "B", "in which": "an atom of Ta moves 3.24 Å and the guest moves 1.45 Å", "top, eV": 4.81}, {"from": "B", "to": "C", "in which": "an atom of Ta moves 2.68 Å", "top, eV": 4.45}, {"from": "C", "to": "C", "in which": "an atom of Ta moves 2.73 Å", "top, eV": 5.26}, {"from": "C", "to": "B", "in which": "an atom of Ta moves 2.68 Å", "top, eV": 4.45}, {"from": "B", "to": "A", "in which": "an atom of Ta moves 3.24 Å and the guest moves 1.45 Å", "top, eV": 4.81}]}, "notes_on_the_results": {"doubts": ["The final run for the highest saddle fell 0.06 eV into another electronic or magnetic state, and the atoms weren't relaxed again."]}, "run_times": ["r²SCAN relaxation of the perfect supercell, in our DFT code (270 atoms): 568 s on 16 vCPUs (AMD EPYC).", "r²SCAN single points at the full cutoff, on the fine mesh with a search for lower electronic states, and on the coarse mesh, in our DFT code, 2 runs (269 to 270 atoms): 63 to 91 s each on one H200.", "single points in PBEsol, RPBE, optB86b-vdW, in our DFT code, 2 runs (269 to 270 atoms): 1,193 to 1,600 s each on 8 vCPUs (AMD EPYC, Intel Xeon).", "relaxations of a reference crystal or molecule in each functional, in our DFT code, 8 runs (1 to 6 atoms): 5 to 84 s each on 8 vCPUs (AMD EPYC, Intel Xeon).", "a search for forms and paths with the learned potential PET-OMat-S 1.0, which only proposes structures (269 atoms): 2,803 s on 8 vCPUs (AMD EPYC).", "a stretch of the search for the lowest path, which is many r²SCAN relaxations and elastic bands, in our DFT code (269 atoms): 1,655 s on one H100.", "r²SCAN single points at the full cutoff, on the fine mesh with a search for lower electronic states, and on the coarse mesh, in our DFT code, 5 runs (269 to 270 atoms): 82 to 171 s each on one H100.", "single points in PBEsol, RPBE, optB86b-vdW, in our DFT code, 2 runs (269 to 270 atoms): 23 to 199 s each on one H100.", "a search for single sites' forms with the learned potential PET-OMat-S 1.0, which only proposes structures, 2 runs (269 to 270 atoms): 271 to 2,452 s each on 4 vCPUs (AMD EPYC, Intel Xeon).", "r²SCAN relaxations of one site, in our DFT code, 2 runs (269 to 270 atoms): 1,125 to 1,953 s each on 8 vCPUs (AMD EPYC, AMD EPYC 9755)."]}